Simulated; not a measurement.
{"formula": "C10H4Cl4N2O2", "space_group": "C2/c", "property": "spin–orbit splittings at the band edges", "method": {"name": "r²SCAN with spin–orbit coupling", "program": "dft", "known_error": "In our tests on 11 semiconductors with no atom heavier than tellurium, r²SCAN's split-off energies were typically 5% under the measured ones (in Carrier and Wei, arXiv:cond-mat/0403409), while its gaps are usually too narrow, and its spin splittings have had only one test against measurement (Sakano et al., arXiv:1205.3005)."}, "notes": ["The bands, and so the gap, were made self-consistent with spin–orbit coupling, with no atom moved.", "The crystal has an inversion, which with time reversal keeps every level twofold, so no band's spins are split.", "Coordinates of k are in the reciprocal axes of the conventional cell.", "The remaining notes are on the crystal's structure and ground state.", "In a crystal of molecules, the gap in r²SCAN+rVV10 was typically 35 to 45% narrower than by G₀W₀ in our tests."], "values": {"r²SCAN_gap_without_the_coupling_eV": 2.88, "r²SCAN_gap_with_the_coupling_eV": 2.88, "valence_top_at": "zone-boundary point k = (0.5, 0.5, 0)", "conduction_bottom_at": "near k = (0.67, 0, −0.33)", "valence_spin_splitting_meV": 0, "valence_spin_splitting_coefficient_α_eV_Å": 0, "conduction_spin_splitting_meV": 0, "conduction_spin_splitting_coefficient_α_eV_Å": 0}, "structure": {"cell": {"a": 17.61, "b": 4.193, "c": 17.378, "beta": 116.38}, "sites": [["C", "8f", 0.0204, 0.1521, 0.4356], ["C", "8f", 0.0562, 0.1872, 0.0614], ["C", "8f", 0.0777, 0.0431, 0.0005], ["C", "8f", 0.1826, 0.3224, 0.0838], ["C", "8f", 0.2358, 0.0122, 0.8714], ["H", "8f", 0.2037, 0.0078, 0.9123], ["H", "8f", 0.2435, 0.2258, 0.3511], ["O", "8f", 0.1236, 0.3666, 0.1141], ["N", "8f", 0.159, 0.1348, 0.0179], ["Cl", "8f", 0.0429, 0.3282, 0.3596], ["Cl", "8f", 0.1683, 0.2233, 0.7741]], "relaxed_in": "r²SCAN+rVV10", "starting_structure": "a measured one from the Crystallography Open Database"}, "ground_state": {"method": "r²SCAN+rVV10", "program": "dft", "energy_above_hull_meV_per_atom": 247, "magnetic_order": "none"}, "notes_on_the_results": {"notes": ["Without the coupling, neither edge is a threefold level that lies clear of the other bands, so no split-off energy is given."]}, "run_times": {"this_property": ["r²SCAN single point, 2 runs (44 atoms): 6 s (24 k-points) and 14 s (80 k-points) on 16 vCPUs (AMD EPYC).", "r²SCAN single point with band energies, 2 runs (44 atoms, 24 k-points): 15 s (bands at 38 k-points) and 16 s (bands at 63 k-points) on 16 vCPUs (AMD EPYC).", "r²SCAN+SOC single point with band energies (44 atoms, 24 k-points, with a search for the band edges over many further k-points): 27 s on 16 vCPUs (AMD EPYC).", "Together these used 21 vCPU-minutes."]}}